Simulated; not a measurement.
{"formula": "I", "space_group": "Cmce", "property": "sound and Debye temperature", "units": {"longitudinal speed of sound": "km/s", "transverse speed of sound": "km/s", "Debye temperature": "K"}, "notes": ["The starting structure is a measured one from the Crystallography Open Database, with 4 atoms in the primitive cell.", "A method without structure_from relaxed the crystal itself. Its time sums all of its runs on this crystal, with any search of magnetic orders. A method with structure_from starts from that ground state, whose runs its time leaves out, and so does one with relaxed_again_from, which then relaxes the crystal by its own method. Runs on elements and free atoms, which many crystals share, are mostly left out too. Machines differ, so like runs' times can differ severalfold. K-points are counted before symmetry."], "calculated": {"the local density approximation": [{"method": "LDA, from the elastic constants", "program": "our DFT code", "structure_from": "LDA", "calculation": "Christoffel's equation for sound", "notes": ["LDA has no long-range dispersion forces, so any speed that rests on contacts between neutral layers, chains or molecules is unsure."], "values": {"longitudinal speed of sound": 2.5, "transverse speed of sound": 1.48, "Debye temperature": 128}, "vCPU_hours": 0.4, "longest_run": "Our DFT code, LDA relaxation in a fixed cell for the elastic constants (4 atoms, 384 k-points, 4 steps): 67 s on 4 vCPUs (AMD EPYC)"}], "GGAs": [{"method": "PBEsol, from the elastic constants", "program": "our DFT code", "structure_from": "PBEsol", "calculation": "Christoffel's equation for sound", "notes": ["PBEsol has no long-range dispersion forces, so any speed that rests on contacts between neutral layers, chains or molecules is unsure."], "values": {"longitudinal speed of sound": 2.17, "transverse speed of sound": 1.31, "Debye temperature": 104}, "vCPU_hours": 0.32, "longest_run": "Our DFT code, PBEsol relaxation in a fixed cell for the elastic constants (4 atoms, 384 k-points, 4 steps): 68 s on 4 vCPUs (AMD EPYC)"}], "GGAs with dispersion forces": [{"method": "BEEF-vdW, from the elastic constants", "program": "VASP 6.6.1", "structure_from": "BEEF-vdW", "calculation": "Christoffel's equation for sound", "values": {"longitudinal speed of sound": 1.66, "transverse speed of sound": 0.982, "Debye temperature": 76.4}}, {"method": "optB86b-vdW, from the elastic constants", "program": "VASP 6.6.1", "structure_from": "optB86b-vdW", "calculation": "Christoffel's equation for sound", "values": {"longitudinal speed of sound": 2.32, "transverse speed of sound": 1.38, "Debye temperature": 119}}, {"method": "optB88-vdW, from the elastic constants", "program": "VASP 6.6.1", "structure_from": "optB88-vdW", "calculation": "Christoffel's equation for sound", "values": {"longitudinal speed of sound": 2.29, "transverse speed of sound": 1.32, "Debye temperature": 113}}, {"method": "PBE+D3, from the elastic constants", "program": "our DFT code", "structure_from": "PBE+D3", "calculation": "Christoffel's equation for sound", "values": {"longitudinal speed of sound": 2.28, "transverse speed of sound": 1.37, "Debye temperature": 117}, "vCPU_hours": 0.3, "longest_run": "Our DFT code, PBE+D3 relaxation in a fixed cell for the elastic constants (4 atoms, 384 k-points, 4 steps): 58 s on 4 vCPUs (AMD EPYC)"}, {"method": "rev-vdW-DF2, from the elastic constants", "program": "VASP 6.6.1", "structure_from": "rev-vdW-DF2", "calculation": "Christoffel's equation for sound", "values": {"longitudinal speed of sound": 2.3, "transverse speed of sound": 1.37, "Debye temperature": 117}}, {"method": "revPBE+D3, from the elastic constants", "program": "our DFT code", "structure_from": "revPBE+D3", "calculation": "Christoffel's equation for sound", "values": {"longitudinal speed of sound": 2.39, "transverse speed of sound": 1.47, "Debye temperature": 130}, "vCPU_hours": 0.29, "longest_run": "Our DFT code, revPBE+D3 relaxation in a fixed cell for the elastic constants (4 atoms, 384 k-points, 4 steps): 68 s on 4 vCPUs (AMD EPYC)"}, {"method": "rVV10, from the elastic constants", "program": "VASP 6.6.1", "structure_from": "rVV10", "calculation": "Christoffel's equation for sound", "values": {"longitudinal speed of sound": 2.38, "transverse speed of sound": 1.34, "Debye temperature": 115}}, {"method": "vdW-DF-cx, from the elastic constants", "program": "VASP 6.6.1", "structure_from": "vdW-DF-cx", "calculation": "Christoffel's equation for sound", "values": {"longitudinal speed of sound": 2.36, "transverse speed of sound": 1.43, "Debye temperature": 124}}, {"method": "vdW-DF2, from the elastic constants", "program": "VASP 6.6.1", "structure_from": "vdW-DF2", "calculation": "Christoffel's equation for sound", "values": {"longitudinal speed of sound": 2.05, "transverse speed of sound": 1.15, "Debye temperature": 93.0}}, {"method": "vdW-DF3-opt2, from the elastic constants", "program": "VASP 6.6.1", "structure_from": "vdW-DF3-opt2", "calculation": "Christoffel's equation for sound", "values": {"longitudinal speed of sound": 2.38, "transverse speed of sound": 1.41, "Debye temperature": 122}}], "meta-GGAs": [{"method": "LAK, from the elastic constants", "program": "VASP 6.6.1", "structure_from": "LAK", "calculation": "Christoffel's equation for sound", "notes": ["LAK has no long-range dispersion forces, so any speed that rests on contacts between neutral layers, chains or molecules is unsure."], "values": {"longitudinal speed of sound": 2.03, "transverse speed of sound": 1.11, "Debye temperature": 94.5}}, {"method": "MS2, from the elastic constants", "program": "VASP 6.6.1", "structure_from": "MS2", "calculation": "Christoffel's equation for sound", "notes": ["MS2 has no long-range dispersion forces, so any speed that rests on contacts between neutral layers, chains or molecules is unsure."], "values": {"longitudinal speed of sound": 1.74, "transverse speed of sound": 1.06, "Debye temperature": 80.1}}, {"method": "OFR2, from the elastic constants", "program": "VASP 6.6.1", "structure_from": "OFR2", "calculation": "Christoffel's equation for sound", "notes": ["OFR2 has no long-range dispersion forces, so any speed that rests on contacts between neutral layers, chains or molecules is unsure."], "values": {"longitudinal speed of sound": 2.14, "transverse speed of sound": 1.27, "Debye temperature": 106}}, {"method": "revTPSS, from the elastic constants", "program": "VASP 6.6.1", "structure_from": "revTPSS", "calculation": "Christoffel's equation for sound", "values": {"longitudinal speed of sound": 1.59, "transverse speed of sound": 1.02, "Debye temperature": 65.1}, "notes_on_the_results": {"notes": ["Cahill's model counts every atom, and so can be too high for a crystal of stiff molecules. revTPSS has no long-range dispersion forces, so any speed that rests on contacts between neutral layers, chains or molecules is unsure."]}}, {"method": "r²SCAN+D3, from the elastic constants", "program": "our DFT code", "structure_from": "r²SCAN+D3", "calculation": "Christoffel's equation for sound", "values": {"longitudinal speed of sound": 2.14, "transverse speed of sound": 1.27, "Debye temperature": 109}, "vCPU_hours": 0.26, "longest_run": "Our DFT code, r²SCAN+D3 relaxation in a fixed cell for the elastic constants (4 atoms, 147 k-points, 4 steps): 52 s on 4 vCPUs (Intel Xeon)"}, {"method": "r²SCAN+D4, from the elastic constants", "program": "our DFT code", "structure_from": "r²SCAN+D4", "calculation": "Christoffel's equation for sound", "values": {"longitudinal speed of sound": 2.1, "transverse speed of sound": 1.24, "Debye temperature": 105}, "vCPU_hours": 0.28, "longest_run": "Our DFT code, r²SCAN+D4 relaxation in a fixed cell for the elastic constants (4 atoms, 147 k-points, 4 steps): 49 s on 4 vCPUs (Intel Xeon)"}, {"method": "r²SCAN+rVV10, from the elastic constants", "program": "our DFT code", "structure_from": "r²SCAN+rVV10", "calculation": "Christoffel's equation for sound", "values": {"longitudinal speed of sound": 2.27, "transverse speed of sound": 1.34, "Debye temperature": 117}, "vCPU_hours": 0.42, "longest_run": "Our DFT code, r²SCAN+rVV10 relaxation in a fixed cell for the elastic constants (4 atoms, 147 k-points, 4 steps): 60 s on 4 vCPUs (AMD EPYC)"}, {"method": "r²SCAN, from the elastic constants", "program": "our DFT code", "structure_from": "r²SCAN", "calculation": "Christoffel's equation for sound", "notes": ["r²SCAN has no long-range dispersion forces, so any speed that rests on contacts between neutral layers, chains or molecules is unsure."], "values": {"longitudinal speed of sound": 1.91, "transverse speed of sound": 1.14, "Debye temperature": 92.8}, "vCPU_hours": 0.15, "longest_run": "Our DFT code, r²SCAN relaxation in a fixed cell for the elastic constants (4 atoms, 147 k-points, 4 steps): 35 s on 4 vCPUs (Intel Xeon)"}, {"method": "r²SCAN, from the elastic constants", "program": "VASP 6.6.1", "structure_from": "r²SCAN", "calculation": "Christoffel's equation for sound", "notes": ["r²SCAN has no long-range dispersion forces, so any speed that rests on contacts between neutral layers, chains or molecules is unsure."], "values": {"longitudinal speed of sound": 1.92, "transverse speed of sound": 1.14, "Debye temperature": 93.1}}, {"method": "SCAN, from the elastic constants", "program": "VASP 6.6.1", "structure_from": "SCAN", "calculation": "Christoffel's equation for sound", "notes": ["SCAN has no long-range dispersion forces, so any speed that rests on contacts between neutral layers, chains or molecules is unsure."], "values": {"longitudinal speed of sound": 2.01, "transverse speed of sound": 1.19, "Debye temperature": 98.0}}], "hybrid functionals": [{"method": "HSE06+D3, from the polycrystal's moduli", "program": "our DFT code", "structure_from": "HSE06+D3", "calculation": "small strains in HSE06", "notes": ["Our DFT code strained the relaxed crystal in HSE06+D3. Its stresses are corrected for a coarse k-mesh by runs of r²SCAN+rVV10."], "values": {"Debye temperature": 132}, "vCPU_hours": 3.6, "longest_run": "Our DFT code, HSE06+D3 relaxation in a fixed cell for the elastic constants (4 atoms, 30 k-points, 3 steps): 2.9 min on 16 vCPUs (AMD EPYC)"}, {"method": "HSEsol, from the polycrystal's moduli", "program": "our DFT code", "structure_from": "HSEsol", "calculation": "small strains in a hybrid", "notes": ["Our DFT code strained the relaxed crystal in HSEsol. Its stresses are corrected for a coarse k-mesh by runs of r²SCAN."], "values": {"Debye temperature": 113}, "vCPU_hours": 4.2, "longest_run": "Our DFT code, HSEsol relaxation in a fixed cell for the elastic constants (4 atoms, 30 k-points, 4 steps): 3.5 min on 16 vCPUs (AMD EPYC)"}, {"method": "PBE0, from the polycrystal's moduli", "program": "our DFT code", "structure_from": "PBE0", "calculation": "small strains in a hybrid", "notes": ["Our DFT code strained the relaxed crystal in PBE0. Its stresses are corrected for a coarse k-mesh by runs of r²SCAN."], "values": {"Debye temperature": 77.0}, "vCPU_hours": 2.2, "longest_run": "Our DFT code, PBE0 relaxation in a fixed cell for the elastic constants (4 atoms, 32 k-points, 4 steps): 1.8 min on 16 vCPUs (AMD EPYC)"}, {"method": "r²SCAN0, from the polycrystal's moduli", "program": "our DFT code", "structure_from": "r²SCAN0", "calculation": "small strains in a hybrid", "notes": ["Our DFT code strained the relaxed crystal in r²SCAN0. Its stresses are corrected for a coarse k-mesh by runs of r²SCAN."], "values": {"Debye temperature": 96.3}, "vCPU_hours": 5.7, "longest_run": "Our DFT code, r²SCAN0 relaxation in a fixed cell for the elastic constants (4 atoms, 30 k-points, 4 steps): 4.9 min on 16 vCPUs (AMD EPYC)"}, {"method": "r²SCANh, from the polycrystal's moduli", "program": "our DFT code", "structure_from": "r²SCANh", "calculation": "small strains in a hybrid", "notes": ["Our DFT code strained the relaxed crystal in r²SCANh. Its stresses are corrected for a coarse k-mesh by runs of r²SCAN."], "values": {"Debye temperature": 102}, "vCPU_hours": 2.3, "longest_run": "Our DFT code, r²SCANh relaxation in a fixed cell for the elastic constants (4 atoms, 32 k-points, 4 steps): 1.7 min on 16 vCPUs (AMD EPYC)"}]}, "without_a_value": [{"methods": ["Christoffel's equation for sound, on PBE in our DFT code"], "why": "It ran, and gave no value of this that we count. Its report says: Hill's mean would give a bulk modulus of 4.7 GPa and a shear modulus of 3.3 GPa. Those may be far off, and don't count as results, since the strain ε₆ costs too little to tell whether the crystal is mechanically stable."}, {"methods": ["Christoffel's equation for sound, on RPBE in our DFT code"], "why": "It ran, and gave no value of this that we count. Its report says: Hill's mean would give a bulk modulus of 1.9 GPa and a shear modulus of 1.2 GPa. Those may be far off, and don't count as results, since the strain ε₆ costs too little to tell whether the crystal is mechanically stable."}, {"methods": ["Christoffel's equation for sound, on revPBE in our DFT code", "Christoffel's equation for sound, on AM05 in VASP", "small strains in a hybrid, on B3LYP in our DFT code"], "why": "It ran, and gave no value of this that we count. Its report says: No moduli are given, since the strain ε₆ costs too little to tell whether the crystal is mechanically stable."}, {"methods": ["Christoffel's equation for sound, on BLYP in our DFT code"], "why": "It ran, and gave no value of this that we count. Its report says: Hill's mean would give a bulk modulus of 1.2 GPa and a shear modulus of 1.0 GPa. Those may be far off, and don't count as results, since the strain ε₆ costs too little to tell whether the crystal is mechanically stable."}], "notes_on_the_results": {"notes_on_several_methods": [{"methods": ["BEEF-vdW, from the elastic constants", "optB86b-vdW, from the elastic constants", "optB88-vdW, from the elastic constants", "rev-vdW-DF2, from the elastic constants", "rVV10, from the elastic constants", "vdW-DF2, from the elastic constants", "vdW-DF3-opt2, from the elastic constants", "LAK, from the elastic constants", "MS2, from the elastic constants", "OFR2, from the elastic constants", "r²SCAN+D3, from the elastic constants", "r²SCAN+D4, from the elastic constants", "r²SCAN+rVV10, from the elastic constants", "r²SCAN, from the elastic constants", "SCAN, from the elastic constants"], "note": "Cahill's model counts every atom, and so can be too high for a crystal of stiff molecules."}]}}